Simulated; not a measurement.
{"material": "amorphous SiO₂/largely crystalline HfO₂ with an oxide layer of 75% Gd and 25% Mg", "family": "dipole layers between amorphous silica and largely crystalline hafnia", "design": {"dopant": "Gd", "codopant": "Mg", "share": 25}, "added_cations_1e14_per_cm2": {"Gd": 5.44, "Mg": 1.81}, "method": "Learned potentials made this structure. NEP89 quenched the two films, and PET-MAD relaxed them, and then, with every mass set to 25 u, melted the middle of the stack at 5000 K, held it at 3200 K for 4.5 ps, cooled it to 1400 K in 9 ps and then to 100 K, and relaxed it. r²SCAN in VASP at 420 eV (PAW, Γ point, dipole correction) then relaxed it for up to 12 steps, towards 0.12 eV/Å. Atoms tagged 0 stayed where the potentials put them, and those tagged 2 moved as one body. A threshold shift is the vacuum step of a blank, which is the same stack with a layer of HfO₂, less this stack's. The learned potential is poor for open 4f shells, so it melted Y in place of Gd, and only the DFT relaxation tells the two apart. There Gd is trivalent, with its 4f electrons held in the core, so their levels are left out of the gap. Our DFT code has no PAW file of Eu, Gd or Yb with 4f in the core, so VASP calculated these cells. The undoped ones are our DFT code's.", "check_against_measurements": "This method missed its check: for six elements, differences between mean shifts were 0.32 V off, where 0.25 was allowed and predicting no change gives 0.44. That supports a large change's direction, and not its size. The other quantities are unchecked. Measured with Gd alone, in other stacks: about −0.35 V from a cap of unknown dose, though +0.11 V without the gate's silicon overlayer (Caraveo-Frescas et al., Applied Physics Letters, 2012).", "limits": "There is no silicon channel, gate metal or fixed charge, and the layer was put at the interface by hand. The potentials have no explicit long-range electrostatics. PET-MAD's energies favour large dipoles more than r²SCAN's do, so it probably exaggerates differences between layers. The slab's free faces can set its gap. The melt's height is fixed by an assumed volume for each oxide, which the added thickness mostly repeats.", "note": "This is one small glass. Its step scatters from glass to glass by 0.6 to 1.2 V, depending on the layer, so only the mean of many is a prediction. A state's shares are of its weight inside VASP's PAW spheres, and another division would give other shares.", "zero_of_the_shifts": "The blank only adds HfO₂ to HfO₂, which should shift nothing, yet its vacuum step lies 0.26 ± 0.05 V from that of the stack with no layer, for an unknown cause. So the zero of these shifts is unsure by about that much, and those from the blank were mostly more negative than the measured ones.", "threshold_shift_of_all_cells_V": {"mean": -0.456, "standard_error": 0.075, "cells": 126, "mean_from_the_stack_with_no_layer": -0.186}, "r2SCAN": {"vacuum_step_hafnia_less_silica_eV": -0.658, "slab_gap_eV": 4.039, "highest_filled_state_shares": {"Si": 0.0, "O": 0.89, "Hf": 0.05, "Gd": 0.06, "Mg": 0.0}, "lowest_empty_state_shares": {"Si": 0.32, "O": 0.48, "Hf": 0.02, "Gd": 0.17, "Mg": 0.0}, "threshold_shift_V": -0.822, "largest_force_left_eV_per_angstrom": 0.173, "dopants": {"Gd": {"effective_coordination_number": 5.32, "oxygen_bond_angstrom": 2.291, "share_of_its_oxygens_on_Si": 0.43, "share_of_its_oxygens_on_Hf": 0.52}, "Mg": {"effective_coordination_number": 4.34, "oxygen_bond_angstrom": 2.061, "share_of_its_oxygens_on_Si": 0.44, "share_of_its_oxygens_on_Hf": 0.44}}, "Si_O_Si_bridges": 42, "oxygens_on_one_Si": 11, "O_O_bonds": 0}, "structure_from_the_learned_potentials": {"cell_angstrom": [10.5, 10.5, 29.0], "elements": "Si O Si O O O O O O Si O O Si O O O Si O O O Si O O O Si O O O O O Si O Si Si Si Si Si Si O O O O O Si Si O O O Si O O Si O Si Si O O Si O Si O O O O Si O O O O O Si O O Hf O O O O O O O O Hf Hf O Hf O O Hf O O O O O O O O O Hf Hf Hf Hf Hf Hf Hf O Hf O O O O O Hf Hf Hf Hf O O O Hf O O O Hf O O O Hf O O O O O Hf Hf O O O O Hf O Hf O O O Gd Gd O O O Gd O O Gd O O Mg O Mg Gd O O Gd", "tags": "0010100110000100011111110000010100001110001101101101011001100100011011102112212211121121212121122212121112211112112122112222112222121221121212211111111111111111111", "positions_angstrom": [[4.132, 8.754, 5.976], [2.688, 8.373, 5.275], [0.392, 10.257, 12.603], [7.721, 10.191, 6.338], [10.101, 9.278, 13.67], [3.812, 10.216, 6.584], [1.936, 1.716, 6.095], [4.125, 2.465, 10.341], [7.656, 9.976, 10.844], [5.612, 3.394, 6.688], [0.353, 2.418, 8.185], [10.269, 0.332, 6.691], [8.254, 7.881, 8.512], [9.612, 2.894, 10.358], [8.756, 3.938, 7.947], [3.432, 5.638, 8.395], [9.342, 2.672, 8.778], [3.57, 10.39, 10.58], [4.707, 3.079, 13.416], [9.329, 3.84, 14.935], [3.961, 8.811, 10.81], [9.748, 6.796, 14.816], [7.299, 2.425, 15.538], [1.622, 1.752, 10.648], [0.407, 1.832, 6.646], [3.043, 1.366, 8.364], [9.001, 9.326, 8.495], [4.945, 4.82, 6.265], [0.233, 7.231, 5.596], [0.537, 6.88, 12.613], [9.237, 6.753, 6.035], [3.651, 7.963, 9.492], [8.638, 3.799, 6.32], [2.546, 6.866, 9.02], [3.883, 5.871, 6.84], [1.753, 7.31, 6.122], [5.574, 4.334, 12.824], [7.699, 3.918, 14.976], [6.683, 1.928, 10.32], [9.83, 2.774, 5.819], [2.514, 5.866, 5.944], [5.71, 3.415, 8.293], [0.668, 3.327, 12.57], [1.45, 7.708, 11.534], [7.04, 8.724, 6.119], [7.45, 8.259, 16.137], [1.484, 6.715, 10.228], [8.46, 1.379, 8.3], [5.556, 3.11, 9.949], [9.966, 0.947, 11.956], [4.424, 7.41, 6.865], [0.215, 7.789, 14.006], [5.634, 8.903, 5.314], [7.14, 8.419, 11.207], [0.251, 2.304, 11.401], [9.16, 6.843, 7.658], [8.917, 5.226, 5.607], [3.035, 1.319, 9.973], [7.797, 7.514, 10.009], [3.354, 1.25, 6.796], [6.888, 8.104, 7.64], [1.749, 8.026, 14.464], [7.098, 3.296, 6.023], [4.581, 2.198, 6.284], [8.854, 0.055, 7.45], [0.388, 6.642, 17.996], [6.542, 0.864, 12.856], [1.863, 7.658, 7.742], [7.588, 7.856, 12.596], [5.517, 8.656, 11.158], [7.016, 0.805, 11.396], [8.114, 7.74, 5.372], [9.154, 1.542, 23.671], [6.748, 1.583, 18.192], [8.0, 4.967, 20.017], [6.346, 1.54, 23.721], [9.155, 5.045, 23.669], [8.108, 8.564, 20.082], [1.416, 3.291, 21.91], [3.911, 8.541, 23.672], [8.506, 0.478, 17.769], [0.058, 5.048, 19.972], [1.678, 8.307, 18.046], [10.45, 10.289, 23.298], [0.25, 3.432, 17.979], [4.27, 3.326, 19.56], [3.906, 1.547, 23.667], [8.164, 3.245, 17.99], [7.783, 1.542, 22.198], [5.658, 3.318, 17.988], [3.947, 6.79, 21.712], [5.122, 8.814, 18.969], [9.161, 8.543, 23.672], [5.237, 1.338, 19.519], [2.807, 8.448, 20.02], [3.903, 5.045, 23.673], [6.344, 5.04, 23.722], [3.94, 3.298, 21.712], [6.843, 5.124, 18.163], [5.2, 6.792, 23.298], [5.618, 8.621, 16.852], [2.534, 5.043, 22.196], [9.373, 3.341, 19.631], [9.441, 6.881, 19.598], [4.294, 6.847, 19.443], [6.666, 3.292, 21.908], [10.452, 6.792, 23.294], [0.962, 1.387, 16.401], [0.049, 8.743, 19.384], [7.927, 1.56, 20.051], [3.312, 8.534, 16.609], [9.192, 3.29, 21.714], [1.509, 5.013, 18.566], [1.597, 1.748, 18.323], [7.782, 5.042, 22.198], [3.906, 10.271, 19.629], [9.194, 10.29, 21.714], [1.096, 5.042, 23.719], [8.339, 6.532, 18.016], [9.196, 10.258, 19.568], [1.095, 1.541, 23.725], [6.352, 8.543, 23.724], [6.669, 10.291, 21.906], [5.195, 3.292, 23.296], [2.872, 6.503, 18.056], [5.831, 0.235, 16.847], [6.67, 6.793, 21.911], [5.202, 10.29, 23.296], [1.419, 10.292, 21.91], [3.945, 10.288, 21.715], [5.157, 7.979, 14.97], [9.195, 6.793, 21.712], [0.436, 8.947, 16.639], [2.538, 8.543, 22.198], [2.532, 1.542, 22.199], [2.796, 1.636, 20.083], [2.826, 4.993, 20.11], [1.422, 6.794, 21.904], [2.832, 3.371, 18.113], [10.446, 3.29, 23.298], [2.453, 10.393, 18.181], [7.787, 8.542, 22.199], [1.102, 8.54, 23.721], [5.351, 5.12, 19.71], [5.032, 5.732, 13.428], [9.475, 2.157, 16.481], [2.055, 10.103, 15.523], [1.579, 0.496, 13.403], [2.092, 4.783, 14.639], [3.01, 8.074, 11.943], [6.963, 6.945, 14.419], [7.105, 5.092, 15.922], [5.546, 6.67, 17.72], [3.389, 6.682, 14.947], [3.526, 1.245, 15.131], [7.128, 4.221, 13.452], [9.314, 7.664, 16.626], [5.75, 4.236, 11.135], [0.221, 4.894, 13.938], [5.583, 1.266, 14.801], [0.013, 1.436, 19.542], [0.782, 9.191, 11.388], [2.539, 2.74, 13.923]]}, "structure_after_r2SCAN": {"cell_angstrom": [10.5, 10.5, 29.0], "elements": "Si O Si O O O O O O Si O O Si O O O Si O O O Si O O O Si O O O O O Si O Si Si Si Si Si Si O O O O O Si Si O O O Si O O Si O Si Si O O Si O Si O O O O Si O O O O O Si O O Hf O O O O O O O O Hf Hf O Hf O O Hf O O O O O O O O O Hf Hf Hf Hf Hf Hf Hf O Hf O O O O O Hf Hf Hf Hf O O O Hf O O O Hf O O O Hf O O O O O Hf Hf O O O O Hf O Hf O O O Gd Gd O O O Gd O O Gd O O Mg O Mg Gd O O Gd", "tags": "0010100110000100011111110000010100001110001101101101011001100100011011102112212211121121212121122212121112211112112122112222112222121221121212211111111111111111111", "positions_angstrom": [[4.132, 8.754, 5.976], [2.688, 8.373, 5.275], [0.428, 10.176, 12.47], [7.721, 10.191, 6.338], [10.224, 9.206, 13.604], [3.812, 10.216, 6.584], [1.936, 1.716, 6.095], [4.159, 2.428, 10.325], [7.553, 10.01, 10.628], [5.612, 3.394, 6.688], [0.353, 2.418, 8.185], [10.269, 0.332, 6.691], [8.254, 7.881, 8.512], [9.612, 2.873, 10.358], [8.756, 3.938, 7.947], [3.432, 5.638, 8.395], [9.342, 2.672, 8.778], [3.568, 10.389, 10.573], [4.613, 3.013, 13.316], [9.207, 3.765, 14.763], [3.941, 8.813, 10.802], [9.712, 6.717, 14.706], [7.169, 2.357, 15.404], [1.621, 1.759, 10.613], [0.407, 1.832, 6.646], [3.043, 1.366, 8.364], [9.001, 9.326, 8.495], [4.945, 4.82, 6.265], [0.233, 7.231, 5.596], [0.542, 6.824, 12.55], [9.237, 6.753, 6.035], [3.636, 7.977, 9.473], [8.638, 3.799, 6.32], [2.546, 6.866, 9.02], [3.883, 5.871, 6.84], [1.753, 7.31, 6.122], [5.452, 4.296, 12.763], [7.583, 3.84, 14.819], [6.754, 2.06, 10.277], [9.83, 2.774, 5.819], [2.514, 5.866, 5.944], [5.71, 3.415, 8.293], [0.642, 3.275, 12.585], [1.435, 7.656, 11.476], [7.04, 8.724, 6.119], [7.412, 8.251, 15.951], [1.49, 6.638, 10.2], [8.46, 1.379, 8.3], [5.542, 3.152, 9.931], [9.972, 0.884, 11.893], [4.424, 7.41, 6.865], [0.254, 7.687, 13.963], [5.634, 8.903, 5.314], [7.121, 8.475, 11.143], [0.258, 2.272, 11.393], [9.16, 6.843, 7.658], [8.917, 5.226, 5.607], [3.042, 1.318, 9.973], [7.777, 7.503, 9.995], [3.354, 1.25, 6.796], [6.888, 8.104, 7.64], [1.774, 7.803, 14.488], [7.098, 3.296, 6.023], [4.581, 2.198, 6.284], [8.854, 0.055, 7.45], [0.303, 6.609, 17.734], [6.882, 0.948, 12.78], [1.863, 7.658, 7.742], [7.639, 8.027, 12.55], [5.492, 8.627, 11.16], [7.161, 0.895, 11.27], [8.114, 7.74, 5.372], [9.085, 1.481, 23.33], [6.708, 1.554, 17.934], [7.937, 4.896, 19.714], [6.276, 1.479, 23.381], [9.086, 4.984, 23.328], [8.042, 8.507, 19.752], [1.346, 3.23, 21.569], [3.841, 8.48, 23.332], [8.425, 0.394, 17.482], [-0.007, 4.977, 19.639], [1.58, 8.257, 17.824], [10.38, 10.228, 22.957], [0.202, 3.356, 17.676], [4.203, 3.273, 19.256], [3.836, 1.486, 23.326], [8.121, 3.194, 17.714], [7.713, 1.481, 21.858], [5.609, 3.275, 17.748], [3.877, 6.729, 21.372], [5.082, 8.704, 18.797], [9.092, 8.482, 23.331], [5.153, 1.287, 19.227], [2.722, 8.37, 19.683], [3.833, 4.984, 23.332], [6.275, 4.979, 23.382], [3.871, 3.237, 21.372], [6.772, 5.067, 17.901], [5.13, 6.73, 22.957], [5.605, 8.595, 16.695], [2.465, 4.981, 21.856], [9.329, 3.287, 19.319], [9.367, 6.815, 19.308], [4.179, 6.758, 19.118], [6.596, 3.231, 21.568], [10.383, 6.73, 22.953], [1.047, 1.453, 16.023], [-0.02, 8.678, 19.143], [7.864, 1.493, 19.74], [3.33, 8.519, 16.558], [9.122, 3.229, 21.374], [1.419, 4.945, 18.211], [1.563, 1.708, 18.011], [7.713, 4.981, 21.857], [3.859, 10.212, 19.305], [9.125, 10.229, 21.373], [1.026, 4.981, 23.379], [8.241, 6.485, 17.757], [9.135, 10.189, 19.26], [1.026, 1.479, 23.385], [6.282, 8.482, 23.383], [6.599, 10.229, 21.565], [5.125, 3.231, 22.955], [2.778, 6.391, 17.646], [5.782, 0.16, 16.71], [6.601, 6.732, 21.571], [5.133, 10.229, 22.956], [1.349, 10.231, 21.569], [3.876, 10.227, 21.374], [5.09, 8.091, 14.802], [9.126, 6.732, 21.371], [0.349, 8.964, 16.444], [2.468, 8.482, 21.858], [2.462, 1.481, 21.858], [2.728, 1.589, 19.758], [2.745, 4.98, 19.76], [1.352, 6.732, 21.563], [2.792, 3.323, 17.806], [10.376, 3.229, 22.958], [2.347, 10.351, 17.916], [7.718, 8.481, 21.859], [1.032, 8.479, 23.38], [5.268, 5.082, 19.419], [4.944, 5.683, 13.425], [9.442, 2.014, 16.193], [2.093, 10.006, 15.316], [1.667, 0.399, 13.19], [1.961, 4.712, 14.809], [2.965, 8.082, 11.904], [6.867, 6.935, 14.239], [7.004, 5.026, 15.753], [5.406, 6.58, 17.379], [3.416, 6.519, 15.202], [3.574, 1.123, 15.05], [7.029, 4.159, 13.306], [9.244, 7.656, 16.427], [5.634, 4.313, 11.08], [0.16, 4.846, 13.951], [5.602, 1.042, 14.592], [-0.064, 1.368, 19.159], [0.727, 9.111, 11.237], [2.457, 2.683, 14.033]]}, "run_times": ["melt and quench of 2 cells with the learned potential PET-MAD, 64 runs (163 atoms): 2,871 to 4,697 s each on 4 vCPUs (AMD EPYC).", "r²SCAN relaxation in VASP, 126 runs (163 atoms): 988 to 4,144 s each on 16 vCPUs (AMD EPYC, Intel Xeon).", "HSE06 single point in VASP, 4 runs (163 atoms): 1,244 to 1,640 s each on 16 vCPUs (AMD EPYC, Intel Xeon)."]}